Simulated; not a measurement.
{"formula": "FeNi2Rh", "space_group": "P4/mmm", "property": "magnetic moments under pressure", "method": {"name": "r²SCAN, from cells of slightly less and more volume with the shape and atoms relaxed, at 0 K", "program": "dft", "known_error": "In our tests of r²SCAN on three strongly magnetic metals, the net moment's fall with pressure was within 12% of the measured one in two of them, but three times too small in YFe₂, and in 29 crystals whose d ln m/d ln V was 1 or more, another meta-GGA found no magnetic order in half, and typically differed by a factor of two in the rest."}, "notes": ["The remaining notes are on the crystal's structure and ground state.", "r²SCAN can give a metal moments that are too large, or that the real one lacks, and can choose the wrong order."], "caution": "The crystal's structure or ground state is in some doubt; see the notes after the results.", "structure": {"cell": {"a": 3.595, "c": 3.676}, "sites": [["Fe", "1a", 0, 0, 0], ["Ni", "2e", 0, 0.5, 0.5], ["Rh", "1c", 0.5, 0.5, 0]], "relaxed_in": "r²SCAN", "starting_structure": "a calculated one from the Alexandria database"}, "values": {"log_moment_slope_with_log_volume": 0.44, "hydrostatic_bulk_modulus_GPa": 217}, "ground_state": {"method": "r²SCAN", "program": "dft", "energy_above_hull_meV_per_atom": 0, "magnetic_order": "ferromagnetic"}, "notes_on_the_results": {"notes": ["With 2% less and more volume (steps of 0.02 in ln V), and the shape and atoms relaxed, in the same magnetic order, the pressure changes by +4.55 and −4.14 GPa, which is a bulk modulus of 217 GPa. Each 1% of volume changes a by 0.33% and c by 0.35%.", "The integral of the spin density's size, which is 1.59 μB per atom, changes by −0.91% when squeezed and by +0.86% when stretched, so d ln m/d ln V is 0.44. The net moment changes by −0.037 and +0.035 μB per formula unit.", "The remaining notes are on the crystal's structure and ground state.", "The ground state leaves out spin–orbit coupling, which is strong on Rh, and can change or remove the moments, and with them the order and any gap."]}, "run_times": {"this_property": ["r²SCAN relaxation in a fixed cell, 5 runs (4 atoms, 4,356 k-points, spin-polarised, 1 step): 9 to 16 s each on 16 vCPUs, summing to 60 s."]}}